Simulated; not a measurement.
{"formula": "Sc3IrPd2", "space_group": "Cmmm", "property": "optical response and colour of a metal", "method": {"name": "r²SCAN", "program": "dft", "known_error": "In our tests on 21 metals, its reflectance near 633 nm missed the measured one by 4 percentage points in the median, but by 19 to 28 in copper, TiN and AuAl₂, and in an earlier test by 38 in VN."}, "notes": ["The spectrum is that of independent particles, without local fields or spin–orbit coupling. The free electrons' damping isn't calculated, but taken as 0.1 eV. The transitions between bands are smeared by 0.1 eV, and their lifetimes, which would smooth peaks and dips, are left out.", "A reflectance is a flat surface's at normal incidence, and the colour is that of its mirror reflection in daylight. They and ε are means over polarisations. The film is free-standing and has that mean ε, and the sunlight is AM1.5G. The sphere is far smaller than the wavelength, and a value for a range is a mean over photon energy. The dip is the lowest clear local minimum from 390 to 750 nm, and its place is only rough.", "The lowest plasmon is taken as the first energy at which ε₁ rises through zero with an ε₂ under 2, or under 5 if that zero is sharp. The strongest peak of energy loss can lie far higher. Over 8 eV ε₁ often grazes zero, so the plasmon can be many eV wide, and another zero could have counted. Its energy hasn't been tested against measurement."], "values": {"unscreened_plasma_energy_of_free_electrons_eV": 5.31, "least_unscreened_plasma_energy_over_polarisations_eV": 5.22, "polarisation_of_plasmon_and_onset": "none, as they are those of the mean ε", "lowest_plasmon_eV": 11.09, "interband_onset_eV": null, "reflectance_percent": {"450 nm": 28, "550 nm": 45, "633 nm": 53, "650 nm": 55}, "permittivity_at_633_nm": {"ε1": -4.4, "ε2": 8.8}, "dip_in_reflectance": {"wavelength_nm": 420, "reflectance_percent": 26}, "interband_ε2": {"0.5 eV": 74, "0.75 eV": 39, "1 eV": 24, "1.25 eV": 12, "1.5 eV": 8.9, "2 eV": 8.3, "3 eV": 5.5, "5 eV": 14}, "plasmonic_quality_−ε1/ε2_at_633_nm": 0.5, "colour_CIELAB": {"L*": 73, "a*": 2, "b*": 21, "C*": 21}, "sunlight_absorbed_by_an_opaque_piece_percent": 38, "daylight_through_a_10_nm_film_percent": 49, "width_of_hyperbolic_range_eV": 0.0, "absorption_of_a_small_sphere_in_water_um2_per_um3": {"400 to 700 nm": 27, "700 to 1350 nm": 6.5}, "mean_interband_ε2_from_800_to_2500_nm": 27}, "structure": {"cell": {"a": 4.613, "b": 13.837, "c": 6.552}, "sites": [["Sc", "4k", 0, 0, 0.2454], ["Sc", "8n", 0, 0.3311, 0.2432], ["Ir", "4i", 0, 0.1654, 0], ["Pd", "2b", 0.5, 0, 0], ["Pd", "2c", 0.5, 0, 0.5], ["Pd", "4j", 0, 0.1665, 0.5]], "relaxed_in": "r²SCAN", "starting_structure": "a calculated one from the Alexandria database"}, "ground_state": {"method": "r²SCAN", "program": "dft", "energy_above_hull_meV_per_atom": 8, "magnetic_order": "none"}, "notes_on_the_results": {"notes": ["The free electrons' plasma energy is 5.31 eV (5.3 along a, 5.2 along b and 5.4 along c). The mean ε₁ first rises through zero at 2.50 eV, but with an ε₂ of 6.0 that is too damped to count as a plasmon. The lowest zero that is sharp, or has little loss, is the plasmon at 11.09 eV.", "Up to 8 eV, the mean ε₂ of the transitions between bands has a local peak of 18 at 4.7 eV. It is already over 1 at 0.3 eV, the lowest energy that is looked at, so no onset is given. A clear window, in which it stays under 1 just above the plasmon, is looked for only where the plasmon lies under 5 eV.", "Between 0.5 and 5 eV, a small sphere of it in water absorbs with its most prominent peak at 2.42 eV, where its cross-section for each volume is 35 μm² per μm³ and ε is −1.2 + 5.7i for the polarisation that absorbs most. The sphere's plasmon needs ε₁ near −3.5 and a small ε₂."]}, "run_times": {"this_property": ["r²SCAN single point with independent-particle optics (12 atoms, 320 k-points, 80-point k-mesh for the optics, 211 bands, k·p interpolation between the k-points): 4.3 min on 4 vCPUs (Intel Xeon)."]}}